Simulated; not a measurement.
{"formula": "NbRhGe", "space_group": "P-6m2", "property": "optical response and colour of a metal", "method": {"name": "r²SCAN", "program": "dft", "known_error": "In our tests on 21 metals, its reflectance near 633 nm missed the measured one by 4 percentage points in the median, but by 19 to 28 in copper, TiN and AuAl₂, and in an earlier test by 38 in VN."}, "notes": ["The spectrum is that of independent particles, without local fields or spin–orbit coupling. The free electrons' damping isn't calculated, but taken as 0.1 eV. The transitions between bands are smeared by 0.1 eV, and their lifetimes, which would smooth peaks and dips, are left out.", "A reflectance is a flat surface's at normal incidence, and the colour is that of its mirror reflection in daylight. They and ε are means over polarisations. The film is free-standing and has that mean ε, and the sunlight is AM1.5G. The sphere is far smaller than the wavelength, and a value for a range is a mean over photon energy. The dip is the lowest clear local minimum from 390 to 750 nm, and its place is only rough.", "The lowest plasmon is taken as the first energy at which ε₁ rises through zero with an ε₂ under 2, or under 5 if that zero is sharp. The strongest peak of energy loss can lie far higher. Over 8 eV ε₁ often grazes zero, so the plasmon can be many eV wide, and another zero could have counted. Its energy hasn't been tested against measurement."], "caution": "The crystal's structure or ground state is in some doubt; see the notes after the results.", "structure": {"cell": {"a": 4.291, "c": 2.873}, "sites": [["Nb", "1a", 0, 0, 0], ["Rh", "1d", "1/3", "2/3", 0.5], ["Ge", "1f", "2/3", "1/3", 0.5]], "relaxed_in": "r²SCAN", "starting_structure": "a calculated one from the Alexandria database"}, "values": {"unscreened_plasma_energy_of_free_electrons_eV": 3.15, "least_unscreened_plasma_energy_over_polarisations_eV": 2.61, "polarisation_of_plasmon_and_onset": "across c", "lowest_plasmon_eV": 21.43, "interband_onset_eV": null, "reflectance_percent": {"450 nm": 59, "550 nm": 59, "633 nm": 54, "650 nm": 54}, "permittivity_at_633_nm": {"ε1": 15, "ε2": 24}, "dip_in_reflectance": {"wavelength_nm": 620, "reflectance_percent": 53}, "interband_ε2": {"0.5 eV": 44, "0.75 eV": 29, "1 eV": 26, "1.25 eV": 32, "1.5 eV": 34, "2 eV": 25, "3 eV": 20, "5 eV": 19}, "colour_CIELAB": {"L*": 81, "a*": -6, "b*": -1, "C*": 6}, "sunlight_absorbed_by_an_opaque_piece_percent": 43, "daylight_through_a_10_nm_film_percent": 12, "width_of_hyperbolic_range_eV": 0.0, "absorption_of_a_small_sphere_in_water_um2_per_um3": {"400 to 700 nm": 8.9, "700 to 1350 nm": 2.7}, "mean_interband_ε2_from_800_to_2500_nm": 31}, "ground_state": {"method": "r²SCAN", "program": "dft", "energy_above_hull_meV_per_atom": 77, "magnetic_order": "none"}, "notes_on_the_results": {"notes": ["The free electrons' plasma energy is 3.15 eV (3.4 across c and 2.6 along c). The plasmon is given for light polarised across c, where the crystal conducts best. That polarisation's ε₁ first rises through zero at 0.64 eV, but with an ε₂ of 18 that is too damped to count as a plasmon. The lowest zero that is sharp, or has little loss, is the plasmon at 21.43 eV.", "Up to 8 eV, the mean ε₂ of the transitions between bands has local peaks of 36 at 1.6 eV, 41 at 2.4 eV, 19 at 3.8 eV and 6.5 at 7.4 eV. For light polarised across c, the ε₂ of the transitions between bands is already over 1 at 0.3 eV, the lowest energy that is looked at, so no onset is given. A clear window, in which it stays under 1 just above the plasmon, is looked for only where the plasmon lies under 5 eV.", "The absorption of a small sphere of it in water has no strong, clear peak between 0.5 and 5 eV, but rises to 29 μm² per μm³ by 5 eV. The sphere's plasmon needs ε₁ near −3.5 and a small ε₂.", "From 2.84 eV to 3.86 eV, ε₁ is negative for one polarisation and positive for another, and that is the widest of several such stretches. But to count as hyperbolic it has to be larger in size than ε₂ in both, and no such range is 0.05 eV wide. Within that stretch it comes nearest at 3.41 eV, where ε is 6.6 + 15i across c and −5.8 + 13i along c.", "The remaining notes are on the crystal's structure and ground state.", "The crystal lies 77 meV per atom above another structure of this formula, one from the Materials Project in space group Pnma."]}, "run_times": {"this_property": ["r²SCAN single point with independent-particle optics (3 atoms, 1,500 k-points, 48 bands, k·p interpolation between the k-points): 36 s on 4 vCPUs (Intel Xeon)."]}}